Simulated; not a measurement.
{"formula": "RbScTi2O6", "space_group": "C2/c", "property": "refractive index and optical absorption", "method": {"name": "r²SCAN by independent particles, moved to HSE06's gap, without excitons, local fields, phonons or spin–orbit coupling", "program": "dft", "known_error": "In our tests on 54 crystals with direct gaps over 1.2 eV, it missed the refractive index measured below the gap by 3% on average, while Abbe numbers were about a quarter too high, and absorption near the edge was often only half the measured."}, "notes": ["The onsets share the error of HSE06's gap. In our tests on 35 oxides of early transition metals to which it gave over 4 eV, HSE06's gap was always wider than the measured one, mostly an edge of absorption, by 1.0 eV on average.", "Coordinates of k are in the reciprocal axes of the conventional cell.", "The remaining notes are on the crystal's structure and ground state.", "In a wide-gap oxide of Ti, V, Nb, Ta, Mo or W, the gap in r²SCAN is typically 0 to 15% below the measured edge of absorption, by our tests."], "values": {"refractive_index_at_long_wavelengths": 1.85, "electronic_permittivity": 3.42, "refractive_index_at_589_nm": 1.89, "refractive_index_at_589_nm_by_polarisation": {"at 32° from c": 1.85, "along b": 1.9, "at 54° from a": 1.92}, "birefringence_at_long_wavelengths": 0.064, "birefringence_at_589_nm": 0.071, "abbe_number": 29, "onset_of_direct_absorption_at_1_per_μm_eV": 4.93, "onset_above_band_gap_eV": 0.04, "onset_of_direct_absorption_at_10_per_μm_eV": 5.22, "direct_absorption_at_589_nm_per_μm": 0, "efficiency_of_an_ideal_solar_cell_0.5_μm_thick_by_direct_absorption_percent": 0.0}, "structure": {"cell": {"a": 9.254, "b": 12.059, "c": 6.395, "beta": 111.86}, "sites": [["Rb", "4e", 0, 0.1041, 0.25], ["Sc", "4e", 0, 0.7921, 0.25], ["Ti", "8f", 0.139, 0.4255, 0.1569], ["O", "8f", 0.0737, 0.2923, 0.0338], ["O", "8f", 0.1178, 0.4678, 0.4371], ["O", "8f", 0.1532, 0.0982, 0.7296]], "relaxed_in": "r²SCAN", "starting_structure": "a calculated one from the Alexandria database"}, "ground_state": {"method": "r²SCAN", "program": "dft", "energy_above_hull_meV_per_atom": 123, "magnetic_order": "none"}, "notes_on_the_results": {"notes": ["Every transition is moved up by 1.17 eV, which makes the least direct gap 4.93 eV, as in HSE06. The band gap in HSE06 is 4.89 eV, and without phonons nothing is absorbed between the two.", "The transition across r²SCAN's least direct gap, at a point near k = (0.02, 0.93, −0.14), is weak: its Kane energy 2|p|²/m is 0.32 eV, as a mean over polarisations. The first transition at that point whose mean Kane energy is 1 eV or more lies 1.49 eV higher.", "Some polarisation reaches 1 per μm at 4.93 eV, and at 5.14 eV all of them do, a spread of 0.22 eV. The first polarisation lies along b and the last nearly perpendicular to the bc plane, 90° apart.", "Up to 12 eV, the mean ε₂, smoothed by 0.1 eV, has peaks of 4.1 at 6.3 eV and 5.4 at 9.4 eV."]}, "run_times": {"this_property": ["HSE06 single point with band energies (20 atoms, 18 k-points, bands at 8 k-points): 17 s on 16 vCPUs (Intel Xeon).", "r²SCAN single point with independent-particle optics (20 atoms, 60 k-points, 30-point k-mesh for the optics, 178 bands, k·p interpolation between the k-points): 2.4 min on 4 vCPUs (Intel Xeon).", "r²SCAN single point with independent-particle optics (20 atoms, 60 k-points, 1 k-point for the optics, 68 empty bands): 54 s on 4 vCPUs (Intel Xeon).", "Together these used 18 vCPU-minutes."]}}